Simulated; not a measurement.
{"formula": "Hf8Ni21", "space_group": "P-1", "property": "plasma frequency and Fermi velocity", "method": {"name": "r²SCAN", "program": "The DFT code and BoltzTraP2 26.3.1", "known_error": "In our tests on 28 metals, its plasma frequencies missed the measured ones by 13% in the median and were mostly too high, most of all in the magnets Fe and FeSn, at 1.7 and 2.6 times the measured."}, "notes": ["BoltzTraP2 interpolated the bands from 13470 irreducible k-points. The sums over the Fermi surface are at 300 K, without spin–orbit coupling. The plasma frequency is Drude's, unscreened. All electrons are taken to have one mean free path λ, which isn't calculated. Correlations that make electrons heavier are left out."], "structure": {"cell": {"a": 6.365, "b": 7.943, "c": 8.456, "alpha": 75.13, "beta": 68.09, "gamma": 75.27}, "sites": [["Hf", "2i", 0.0695, 0.9044, 0.3148], ["Hf", "2i", 0.2481, 0.437, 0.0341], ["Hf", "2i", 0.2468, 0.56, 0.6081], ["Hf", "2i", 0.4325, 0.9629, 0.7534], ["Ni", "1a", 0, 0, 0], ["Ni", "2i", 0.0983, 0.2814, 0.8466], ["Ni", "2i", 0.0981, 0.7589, 0.8475], ["Ni", "2i", 0.1189, 0.5551, 0.3495], ["Ni", "2i", 0.1363, 0.2123, 0.3432], ["Ni", "2i", 0.2875, 0.8867, 0.5301], ["Ni", "2i", 0.3031, 0.2448, 0.5422], ["Ni", "2i", 0.3163, 0.0986, 0.0369], ["Ni", "2i", 0.318, 0.7437, 0.0482], ["Ni", "2i", 0.4841, 0.7077, 0.2747], ["Ni", "2i", 0.4847, 0.3828, 0.2446]], "relaxed_in": "r²SCAN", "starting_structure": "a calculated one from the Materials Project"}, "values": {"plasma_frequency_eV": 1.79, "rms_fermi_velocity_1e5_m_per_s": 1.57, "resistivity_times_mean_free_path_1e-16_ohm_m2": 26.4, "lowest_plasma_frequency_eV": 1.67, "highest_plasma_frequency_eV": 1.92, "resistivity_times_mean_free_path_along_best_axis_1e-16_ohm_m2": 22.9, "resistivity_times_mean_free_path_along_worst_axis_1e-16_ohm_m2": 29.6}, "ground_state": {"method": "r²SCAN", "program": "dft", "energy_above_hull_meV_per_atom": 45, "magnetic_order": "none"}, "notes_on_the_results": {"notes": ["The plasma frequency is 1.92 eV at 13° from [11−1], 1.77 at 25° from [1−11] and 1.67 at 21° from [1−1−1], with a root mean square of 1.79. On their own k-mesh, these sums have 0.64 states per eV and atom at the Fermi level.", "The resistivity times λ is 22.9 × 10⁻¹⁶ Ω m² at 10° from [11−1], 27.4 at 21° from [1−11] and 29.6 at 10° from [1−1−1], with a harmonic mean of 26.4."]}, "run_times": {"this_property": ["r²SCAN single point with band energies, 72 runs (29 atoms, 140 k-points): from 83 s (bands at 122 k-points) to 3.0 min (bands at 320 k-points) on 16 vCPUs (AMD EPYC), summing to 2.7 h.", "BoltzTraP2, band interpolation and Boltzmann transport, 4 runs (29 atoms): from 4 s (13 bands, 122 irreducible k-points) to 22 s (14 bands, 2,290 irreducible k-points) on 4 vCPUs (AMD EPYC), summing to 36 s.", "BoltzTraP2, band interpolation and Boltzmann transport, 2 runs (29 atoms, 14 bands): 93 s (6,382 irreducible k-points) and 7.2 min (13,470 irreducible k-points) on 32 vCPUs.", "Together these used 49 vCPU-hours."]}}